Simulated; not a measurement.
{"formula": "Nb2AlC", "space_group": "P6_3/mmc", "property": "the optical frequencies, with the atoms that move in each", "method": {"name": "lattice dynamics at Γ, starting from the crystal as relaxed in PBEsol", "program": "our DFT code", "run_in": "PBEsol", "as_run": ["Our DFT code calculated the vibrations at Γ by perturbation theory in PBEsol, for the relaxed crystal."], "in_general": "The harmonic frequencies at the zone centre of the primitive cell are calculated in the ground state's own method and magnetic order, for a metal or an insulator. They leave out the longitudinal shift, anharmonicity and the rest of the zone, so they can't show that a crystal is stable. Against 15 or more crystals' measurements, r²SCAN's and HSE06's highest frequency was typically 2 or 3% off, more if soft. Our DFT code gives the force constants, or VASP the forces on displaced atoms, from which our own scripts take them. The scripts impose the crystal's symmetry and the acoustic sum rule, and find the modes."}, "notes": ["Our DFT code calculated the vibrations at Γ by perturbation theory in PBEsol, for the relaxed crystal."], "structure": {"cell": {"a": 3.092, "c": 13.846}, "sites": [["Nb", "4f", "1/3", "2/3", 0.5888], ["Al", "2c", "1/3", "2/3", 0.25], ["C", "2a", 0, 0, 0]], "relaxed_in": "PBEsol", "starting_structure": "a calculated one from the Materials Project"}, "values": {"lowest_optical_vibration_at_Γ_in_cm⁻¹": 84, "highest_vibration_at_Γ_without_the_longitudinal_shift_in_cm⁻¹": 656}, "notes_on_the_results": {"notes": ["Optical vibrations at Γ in cm⁻¹, each with the element that has the largest share of its kinetic energy: 84 (×2, 94% Nb), 124 (94% Nb), 149 (×2, 58% Al), 183 (×2, 88% Al), 185 (×2, 100% Nb), 199 (×2, 58% Nb), 223 (75% Nb), 254 (100% Nb), 346 (75% Al), 348 (88% Al), 638 (94% C), 640 (94% C), 655 (×2, 94% C), 656 (×2, 94% C).", "Each element's frequency in cm⁻¹, if one of its atoms moved in every primitive cell, all in step, with the other atoms held, as a root mean square over sites and directions: Nb 195, Al 234 and C 631. That leaves out the forces between an atom and its own copies, the nearest 3.1 Å away, so an atom that moved alone could be far faster. The root mean square of all the frequencies at Γ, with the three acoustic ones as zero, is 364 cm⁻¹."]}, "run_times": {"this_calculation": ["Our DFT code, PBEsol DFPT Γ-point phonons with their ground state (8 atoms, 1,024 k-points): 30 s on 16 vCPUs (AMD EPYC)."]}}